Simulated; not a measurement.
{"formula": "YHI2", "space_group": "R3m", "property": "band gap", "method": {"name": "HSE06, without phonons or spin–orbit coupling, but for the values that name the coupling", "program": "dft", "known_error": "In our tests on 150 semiconductors to which it gave 1 to 4 eV, HSE06 missed the measured gap by 0.3 eV on average, and was up to about 1 eV too narrow in ionic ones."}, "notes": ["HSE06's band edges were sought on its k-mesh, at points where the ground state's bands lie at or near their edges, and where its own levels pointed to a narrower gap. So a place that symmetry doesn't fix is usually taken from those bands, and is only rough.", "The change that spin–orbit coupling makes to the gap is from HSE06 made self-consistent with it.", "In our tests on 16 gaps under 4 eV, HSE06 with the coupling was 0.2 eV narrower than measured on average, and it can be 1 eV narrower in an ionic crystal.", "Coordinates of k are in the reciprocal axes of the conventional cell."], "values": {"band_gap_eV": 3.62, "gap_type": "indirect", "valence_top_at": "near k = (0.02, 0.02, 1.5)", "conduction_bottom_at": "near k = (0.13, 0.13, 0)", "least_direct_gap_eV": 3.92, "least_direct_gap_at": "zone-boundary point k = (0, 0, 1.5)", "band_gap_with_spin_orbit_eV": 3.44, "least_direct_gap_with_spin_orbit_eV": 3.75}, "structure": {"cell": {"a": 3.984, "c": 23.173}, "sites": [["Y", "3a", 0, 0, 0], ["H", "3a", 0, 0, 0.3333], ["I", "3a", 0, 0, 0.5755], ["I", "3a", 0, 0, 0.7578]], "relaxed_in": "r²SCAN+rVV10", "starting_structure": "a calculated one from the Open Quantum Materials Database"}, "ground_state": {"method": "r²SCAN+rVV10", "program": "dft", "energy_above_hull_meV_per_atom": 0, "band_gap_eV": 3.14, "band_gap_with_spin_orbit_eV": 2.98, "magnetic_order": "none"}, "notes_on_the_results": {"notes": ["The remaining notes are on the crystal's structure and ground state.", "The crystal's relaxation began in space group Cm with 4 atoms in the primitive cell, and ended within 0.03 Å of the higher symmetry of space group R3m."]}, "run_times": {"this_property": ["HSE06 single point with band energies, 2 runs (4 atoms, 50 k-points): 7 s (bands at 3 k-points) and 11 s (bands at 4 k-points) on 16 vCPUs (AMD EPYC).", "HSE06+SOC single point with band energies (4 atoms, 50 k-points, bands at 3 k-points): 62 s on 16 vCPUs (AMD EPYC).", "Together these used 21 vCPU-minutes."]}}